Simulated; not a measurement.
{"formula": "SiAs2", "space_group": "Pa-3", "property": "relaxed structure and ground state", "method": {"name": "BEEF-vdW", "program": "VASP 6.6.1", "in_general": "The crystal is relaxed with density functional theory in VASP, a plane-wave PAW code, using BEEF-vdW, a nonlocal van der Waals functional that was trained on molecules, solids and surfaces, with spin. DFT starts from a learned potential's guess (PET-MAD or PET-OMat) where that lies near the starting structure, and from the starting structure too where the guess goes far. A few collinear magnetic orders are tried wherever a moment survives, and the relaxation keeps the starting symmetry unless such an order lowers it. All this is at 0 K, for perfectly ordered crystals, without zero-point energy, spin–orbit coupling or a Hubbard U. VASP gives the energies, forces and stresses, and our own optimiser moves the atoms and the cell, with the stress corrected for the finite cutoff."}, "structure": {"cell": {"a": 6.127}, "sites": [["Si", "4a", 0, 0, 0], ["As", "8c", 0.385, 0.385, 0.385]], "relaxed_in": "BEEF-vdW", "starting_structure": "a calculated one from the Materials Project", "before_relaxation": {"space_group": "Pa-3", "cell": {"a": 6.104}, "sites": [["Si", "4a", 0, 0, 0], ["As", "8c", 0.3843, 0.3843, 0.3843]]}}, "values": {"volume_Å3_per_atom": 19.17, "density_g_per_cm3": 5.14, "formation_energy_eV_per_atom": 0.115, "band_gap_eV": 0.0, "magnetic_order": "none"}, "notes_on_the_results": {"notes": ["Relaxed SiAs₂: space group Pa-3, 12 atoms in the primitive cell, 19.17 Å³ per atom, 5.14 g/cm³", "Neighbours: Si has 6 As at 2.56 Å [SiAs₆ octahedron, angles 86 to 94°]. As has 1 As at 2.44 Å and 3 Si at 2.56 Å.", "Formation energy: 0.115 eV per atom, from Si (space group Fd-3m) and grey As (space group R-3m).", "Magnetism: no moments survive from a start with parallel spins.", "Band gap (BEEF-vdW): none, so it is a metal. Its electrons could fill whole bands, but these overlap the next by at least 0.77 eV. The density of states at the Fermi level, averaged over about 0.1 eV, is 0.19 per eV per atom."]}, "run_times": {"this_calculation": ["VASP, BEEF-vdW single point, 2 runs (12 atoms): 64 s (250 k-points) and 66 s (3×3×3 k-mesh, spin-polarised, light settings) on 16 vCPUs (AMD EPYC).", "The learned potential PET-OMat, finite-difference Hessian to precondition DFT's relaxation (12 atoms): 9 s on 4 vCPUs (Intel Xeon).", "VASP, BEEF-vdW relaxation (12 atoms, 5×5×5 k-mesh, 3 steps): 2.4 min on 16 vCPUs (AMD EPYC).", "VASP, BEEF-vdW single point with band energies (12 atoms, 250 k-points, bands at 35 k-points): 99 s on 16 vCPUs (AMD EPYC).", "Together these used 1.7 vCPU-hours."]}}